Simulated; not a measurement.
{"formula": "NiPt3Zn", "space_group": "C2/m", "property": "relaxed structure and formation energy", "method": {"name": "r²SCAN", "program": "our DFT code", "known_error": "On magnetic metals in our tests, it missed measured formation enthalpies by 0.08 eV per atom and volumes by 2% on average. Its competing phases and elements may have used any of our builds. Put on one zero, their energies agreed within 0.13 meV per atom in nine of ten, but about one magnetic run in fifty ended in another state."}, "notes": ["A learned potential took the relaxation's first steps, and DFT finished it. No distortion of lower symmetry was looked for, except any that an order of spins or orbitals brings, so the crystal may be unstable against one.", "The values with spin–orbit coupling rest on a further run, with no atom moved and the spins started along c. All the others leave it out. In our tests on six compounds, our DFT code and VASP differed by 0.01 eV per atom on average in the coupling's effect on the formation energy.", "The hull is built from a list of measured and predicted phases of these elements, in the same method. Most of those were relaxed by a learned potential and then loosely by DFT, which in a few left the potential's cell as it was.", "In our tests the cohesive energies of 22 transition metals missed by 0.4 eV per atom on average, and a compound carries its elements' errors in proportion.", "The states at the Fermi level are averaged over about 0.1 eV.", "A label such as Pt1 counts that element's sites, in the structure's order.", "The formation energy is relative to ferromagnetic fcc Ni, fcc Pt and hcp Zn.", "r²SCAN can give a metal moments that are too large, or that the real one lacks, and can choose the wrong order."], "structure": {"cell": {"a": 8.659, "b": 3.791, "c": 8.589, "beta": 91.56}, "sites": [["Ni", "4i", 0.2475, 0, 0.2496], ["Pt", "4i", 0.1556, 0, 0.5581], ["Pt", "4i", 0.348, 0, 0.9479], ["Pt", "4i", 0.4563, 0, 0.6572], ["Zn", "4i", 0.0519, 0, 0.8486]], "relaxed_in": "r²SCAN", "before_relaxation": {"source": "a calculated one from the Alexandria database", "space_group": "C2/m", "cell": {"a": 8.74, "b": 3.856, "c": 8.603, "beta": 91.41}, "sites": [["Ni", "4i", 0.2465, 0, 0.2494], ["Pt", "4i", 0.1551, 0, 0.5563], ["Pt", "4i", 0.3476, 0, 0.9494], ["Pt", "4i", 0.456, 0, 0.6568], ["Zn", "4i", 0.052, 0, 0.8483]]}}, "values": {"formation_energy_eV_per_atom": -0.254, "energy_above_hull_meV_per_atom": 74, "cohesive_energy_eV_per_atom": 4.89, "band_gap_eV": 0.0, "states_at_fermi_level_per_eV_per_atom": 0.69, "unenhanced_sommerfeld_coefficient_mJ_per_K2_per_mol_of_atoms": 1.63, "density_g_per_cm3": 16.72, "volume_Å3_per_atom": 14.09, "magnetic_order": "ferromagnetic", "kind_of_order_is_decided_in_this_method": true, "net_moment_μB_per_formula_unit": 1.14, "formation_energy_with_spin_orbit_eV_per_atom": -0.238, "band_gap_with_spin_orbit_eV": 0.0, "states_at_fermi_level_with_spin_orbit_per_eV_per_atom": 0.72, "dimensions_of_bonding": 3, "is_polar": false, "nearest_neighbours_Å": {"Pt–Zn": 2.63, "Ni–Pt": 2.64}, "neighbours": {"Ni": "9 Pt at 2.64 to 2.79 Å and 3 Zn (1 at 2.70 and 2 at 2.72 Å) [cuboctahedron]", "Pt1": "3 Ni (2 at 2.64 and 1 at 2.79 Å), 1 Zn at 2.67 Å and 8 Pt at 2.71 to 2.85 Å [cuboctahedron]", "Pt2": "3 Ni (2 at 2.66 and 1 at 2.76 Å), 5 Zn (1 at 2.68, 2 at 2.70 and 2 at 2.74 Å) and 4 Pt (1 at 2.69, 2 at 2.71 and 1 at 2.76 Å) [cuboctahedron]", "Pt3": "2 Zn at 2.63 Å, 3 Ni (1 at 2.67 and 2 at 2.73 Å) and 7 Pt at 2.69 to 2.82 Å [cuboctahedron]", "Zn": "8 Pt at 2.63 to 2.74 Å, 3 Ni (1 at 2.70 and 2 at 2.72 Å) and 1 Zn at 2.77 Å [cuboctahedron]"}, "shortest_distances_of_other_pairs_Å": {"Ni–Ni": 3.79}, "lowest_mixture_of_other_formulas": [{"formula": "NiPt2", "space_group": "I4/mmm", "share_of_atoms": 0.6, "formation_energy_eV_per_atom": -0.125, "structure_is_from": "Alexandria"}, {"formula": "PtZn", "space_group": "P4/mmm", "share_of_atoms": 0.4, "formation_energy_eV_per_atom": -0.632, "structure_is_from": "the Materials Project"}], "energy_above_that_mixture_meV_per_atom": 74}, "notes_on_the_results": {"notes": ["Another structure of this formula, one from Alexandria in space group Cmcm, lies 71 meV per atom below the crystal. That structure has a formation energy of −0.325 eV per atom and 14.0 Å³ per atom, and is listed with 10 atoms in its primitive cell. On its own mesh of k-points, that structure's gap is zero in r²SCAN."]}, "run_times": {"relaxation_and_ground_state": ["The learned potential PET-OMat, first guess at the structure, which DFT may not use (10 atoms): 8 s on 4 vCPUs (AMD EPYC).", "Our DFT code, r²SCAN single point, 2 runs (10 atoms): 21 s (240 k-points, light settings) and 25 s (72 k-points, spin-polarised) on 4 vCPUs (Intel Xeon).", "Our DFT code, r²SCAN single point, 17 runs (spin-polarised): from 7 s (10 atoms, 240 k-points, light settings) to 61 s (20 atoms, 324 k-points) on 16 vCPUs, summing to 7.3 min.", "Our DFT code, r²SCAN relaxation, 2 runs (spin-polarised): 22 s (20 atoms, 126 k-points, 5 steps) and 31 s (10 atoms, 300 k-points, 6 steps) on 16 vCPUs.", "Our DFT code, r²SCAN single point with band energies (10 atoms, 648 k-points, bands at 414 k-points, spin-polarised): 33 s on 16 vCPUs (AMD EPYC).", "Our DFT code, r²SCAN single point with density of states (10 atoms, 144 k-points, 1,152-point k-mesh for the density of states, spin-polarised): 38 s on 16 vCPUs (Intel Xeon).", "Our DFT code, r²SCAN+SOC single point with density of states (10 atoms, 144 k-points, 1,152-point k-mesh for the density of states): 83 s on 16 vCPUs (Intel Xeon).", "Together these used 2.9 vCPU-hours."]}}